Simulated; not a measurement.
{"formula": "K2Rh2USe6", "space_group": "C2/m", "property": "altermagnetism and spin splitting", "method": {"name": "r²SCAN+rVV10", "program": "dft", "known_error": "Its classing of a given order agreed with a second analysis for all 137 antiferromagnets in our tests, so it is as sure as the calculated order and structure."}, "notes": ["The values leave out spin–orbit coupling.", "The remaining notes are on the crystal's structure and ground state.", "A partly filled 5f shell has several states in r²SCAN, and a calculation can end in one that is up to 0.1 eV per atom above the lowest, with another gap and another ranking of the magnetic orders.", "The moments on uranium are the spins alone, without the orbital moment, which opposes the spin and is usually as large or larger. The real moments on uranium, and their order, may be quite different, or they may vanish.", "r²SCAN puts the filled 5f levels of uranium too high and the empty ones too low, so the real gap may be much wider than r²SCAN's.", "The ground state's band edges weren't searched for again with spin–orbit coupling, so its gap with that may be too wide. The ground state's two gaps alone don't show whether spin–orbit coupling has inverted the bands.", "With spin–orbit coupling a gap in r²SCAN+rVV10 is usually too narrow, unless the bands are inverted, so it needn't be nearer the real one than the gap without.", "r²SCAN+rVV10 can choose the wrong magnetic order, or give one to a crystal that really has none."], "structure": {"cell": {"a": 6.34, "b": 11.391, "c": 8.094, "beta": 104.08}, "sites": [["K", "4g", 0, 0.1551, 0], ["Rh", "4h", 0, 0.3347, 0.5], ["U", "2c", 0, 0, 0.5], ["Se", "4i", 0.3141, 0, 0.3077], ["Se", "8j", 0.2387, 0.1846, 0.6884]], "relaxed_in": "r²SCAN+rVV10", "starting_structure": "a calculated one from the Alexandria database"}, "values": {"is_altermagnet": false, "largest_spin_moment_within_a_sphere_μB": 1.87}, "ground_state": {"method": "r²SCAN+rVV10", "program": "dft", "energy_above_hull_meV_per_atom": 42, "magnetic_order": "antiferromagnetic"}, "notes_on_the_results": {"notes": ["In the calculated order, spins are opposed in all of the U–U pairs at 6.34 Å and in half at 6.52 Å. The real crystal's pattern can be another.", "It isn't an altermagnet, since a translation takes one spin's atoms to the other's, which makes the two spins' bands the same at every k-point. None of the orders that were searched is one."]}}